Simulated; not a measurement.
{"formula": "Cu5S4", "space_group": "I-42m", "property": "optical response and colour of a metal", "method": {"name": "r²SCAN", "program": "dft", "known_error": "In our tests on 21 metals, its reflectance near 633 nm missed the measured one by 4 percentage points in the median, but by 19 to 28 in copper, TiN and AuAl₂, and in an earlier test by 38 in VN."}, "notes": ["The spectrum is that of independent particles, without local fields or spin–orbit coupling. The free electrons' damping isn't calculated, but taken as 0.1 eV. The transitions between bands are smeared by 0.1 eV, and their lifetimes, which would smooth peaks and dips, are left out.", "A reflectance is a flat surface's at normal incidence, and the colour is that of its mirror reflection in daylight. They and ε are means over polarisations. The film is free-standing and has that mean ε, and the sunlight is AM1.5G. The sphere is far smaller than the wavelength, and a value for a range is a mean over photon energy. The dip is the lowest clear local minimum from 390 to 750 nm, and its place is only rough.", "r²SCAN puts the filled d bands of Cu too high, so any transitions from them begin too low, in a true metal by some tenths of an eV.", "The lowest plasmon is taken as the first energy at which ε₁ rises through zero with an ε₂ under 2, or under 5 if that zero is sharp. The strongest peak of energy loss can lie far higher."], "structure": {"cell": {"a": 5.278, "c": 10.567}, "sites": [["Cu", "2a", 0, 0, 0], ["Cu", "4c", 0, 0.5, 0], ["Cu", "4e", 0, 0, 0.2481], ["S", "8i", 0.2456, 0.2456, 0.373]], "relaxed_in": "r²SCAN", "starting_structure": "a calculated one from the Alexandria database"}, "values": {"unscreened_plasma_energy_of_free_electrons_eV": 4.03, "least_unscreened_plasma_energy_over_polarisations_eV": 3.8, "polarisation_of_plasmon_and_onset": "none, as they are those of the mean ε", "lowest_plasmon_eV": 2.11, "interband_onset_eV": null, "width_of_clear_window_above_plasmon_eV": 0.23, "reflectance_percent": {"450 nm": 20, "550 nm": 3, "633 nm": 59, "650 nm": 66}, "permittivity_at_633_nm": {"ε1": -1.5, "ε2": 0.94}, "dip_in_reflectance": {"wavelength_nm": 550, "reflectance_percent": 3}, "interband_ε2": {"0.5 eV": 44, "0.75 eV": 12, "1 eV": 4.8, "1.25 eV": 2.7, "1.5 eV": 1.5, "2 eV": 0.68, "3 eV": 2.4, "5 eV": 4.5}, "plasmonic_quality_−ε1/ε2_at_633_nm": 1.7, "colour_CIELAB": {"L*": 47, "a*": 54, "b*": -6, "C*": 55}, "sunlight_absorbed_by_an_opaque_piece_percent": 41, "daylight_through_a_10_nm_film_percent": 88, "width_of_hyperbolic_range_eV": 0.0, "absorption_of_a_small_sphere_in_water_um2_per_um3": {"400 to 700 nm": 31, "700 to 1350 nm": 22}, "mean_interband_ε2_from_800_to_2500_nm": 9.5}, "ground_state": {"method": "r²SCAN", "program": "dft", "energy_above_hull_meV_per_atom": 5, "magnetic_order": "none"}, "notes_on_the_results": {"notes": ["The free electrons' plasma energy is 4.03 eV (4.1 across c and 3.8 along c). With the transitions between bands, the lowest plasmon lies at 2.11 eV, where the mean ε₁ rises through zero and ε₂, with the free electrons' part, is 0.79. By axis, the lowest plasmons are: 2.11 eV across c and 2.12 eV along c.", "Up to 8 eV, the mean ε₂ of the transitions between bands has local peaks of 3.9 at 2.7 eV and 10 at 5.6 eV. It is already over 1 at 0.3 eV, the lowest energy that is looked at, so no onset is given. But it falls under 1 higher up. Counting only energies below 5 eV, it stays there longest from 1.76 eV, and that stretch ends at 2.35 eV. It stays under 1 from the plasmon up to 2.35 eV, which is a clear window of 0.23 eV.", "At 633 nm, depending on the polarisation, it reflects 57% across c and 64% along c, a contrast of 7 points.", "Between 0.5 and 5 eV, a small sphere of it in water absorbs with its most prominent peak at 1.79 eV, where its cross-section for each volume is 155 μm² per μm³ and ε is −3.6 + 1.1i for the polarisation that absorbs most. The sphere's plasmon needs ε₁ near −3.5 and a small ε₂."]}, "run_times": {"this_property": ["r²SCAN single point with independent-particle optics (9 atoms, 392 k-points, 196-point k-mesh for the optics, 106 bands, k·p interpolation between the k-points): 55 s on 4 vCPUs (AMD EPYC)."]}}